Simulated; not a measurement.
{"formula": "Fe(C7H6O2N)2·2H2O", "space_group": "P2_1/c", "property": "a calculation that gave no result", "of": {"calculation": "magnetocrystalline anisotropy", "settings": {"functional": "r2SCAN", "self-consistent": false}}, "method": {"name": "magnetocrystalline anisotropy, for the crystal as relaxed in r²SCAN+rVV10", "program": "dft"}, "notes": ["The remaining notes are on the crystal's structure and ground state.", "Without a U, the gap in r²SCAN+rVV10 of a compound with moments on an open d shell can be several times too narrow.", "r²SCAN+rVV10 can choose the wrong magnetic order, or give one to a crystal that really has none."], "caution": "The crystal's structure or ground state is in some doubt; see the notes after the results.", "structure": {"cell": {"a": 9.113, "b": 8.41, "c": 11.056, "beta": 124.83}, "sites": [["N", "4e", 0.2579, 0.0696, 0.0554], ["H", "4e", 0.0183, 0.1542, 0.2004], ["H", "4e", 0.0899, 0.5151, 0.7872], ["H", "4e", 0.1504, 0.1779, 0.8548], ["H", "4e", 0.1754, 0.0441, 0.64], ["H", "4e", 0.2792, 0.7044, 0.3438], ["H", "4e", 0.3014, 0.0426, 0.5648], ["H", "4e", 0.3898, 0.5335, 0.7611], ["H", "4e", 0.4413, 0.2283, 0.4113], ["Fe", "2a", 0, 0, 0], ["C", "4e", 0.1456, 0.6676, 0.0241], ["C", "4e", 0.2615, 0.5298, 0.1231], ["C", "4e", 0.2735, 0.153, 0.9602], ["C", "4e", 0.4085, 0.6668, 0.3714], ["C", "4e", 0.408, 0.0346, 0.1873], ["C", "4e", 0.4223, 0.5797, 0.2707], ["C", "4e", 0.437, 0.2045, -0.0071], ["O", "4e", 0.0895, 0.0583, 0.2172], ["O", "4e", 0.0962, 0.6672, 0.8914], ["O", "4e", 0.1028, 0.7277, 0.5797]], "relaxed_in": "r²SCAN+rVV10", "starting_structure": "a measured one from the Crystallography Open Database"}, "ground_state": {"method": "r²SCAN+rVV10", "program": "dft", "energy_above_hull_meV_per_atom": 154, "magnetic_order": "ferromagnetic", "kind_of_order_is_decided_in_this_method": false}, "notes_on_the_results": {"notes": ["The anisotropy is not settled, since second variation comes out unstable, and self-consistent runs alone aren't made for an order of so low a symmetry. The finest k-mesh has 18 points, with a smearing of 0.05 eV. An unstable response may be the method's fault, or the calculated collinear order may be no minimum.", "The remaining notes are on the crystal's structure and ground state.", "The magnetic order is undecided, since the lowest states are too close to rank with confidence.", "The gap depends on the order: in r²SCAN+rVV10 and on the same k-points, another state, with opposed spins and no net moment, has a gap that is 0.09 eV wider."]}, "run_times": {"this_calculation": ["r²SCAN single point with force-theorem magnetic anisotropy, stopped by an error, 3 runs (78 atoms, 18 k-points, spin-polarised): 1.9 to 6.2 min each on 16 vCPUs (AMD EPYC), summing to 13 min.", "r²SCAN single point (78 atoms, 18 k-points, spin-polarised): 5.3 min on 16 vCPUs (AMD EPYC).", "pymatgen, Ewald sums of magnetic dipoles: 1 s on 4 vCPUs (Intel Xeon).", "Together these used 4.8 vCPU-hours."]}}